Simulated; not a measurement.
{"material": "amorphous SiO₂/largely crystalline HfO₂ with an oxide layer of 75% Mg and 25% B", "family": "dipole layers between amorphous silica and largely crystalline hafnia", "design": {"dopant": "Mg", "codopant": "B", "share": 25}, "added_cations_1e14_per_cm2": {"B": 1.81, "Mg": 5.44}, "method": "Learned potentials made this structure. NEP89 quenched the two films, and PET-MAD relaxed them, and then, with every mass set to 25 u, melted the middle of the stack at 5000 K, held it at 3200 K for 4.5 ps, cooled it to 1400 K in 9 ps and then to 100 K, and relaxed it. r²SCAN at 500 eV (PAW, Γ point, dipole correction) then relaxed it for up to 12 steps, towards 0.12 eV/Å. Atoms tagged 0 stayed where the potentials put them, and those tagged 2 moved as one body. The undoped stacks' and crystalline oxides' values were calculated beforehand in the DFT code, with the same PAW files. A threshold shift is the vacuum step of a blank, which is the same stack with a layer of HfO₂, less this stack's.", "check_against_measurements": "This method missed its check: for six elements, differences between mean shifts were 0.32 V off, where 0.25 was allowed and predicting no change gives 0.44. That supports a large change's direction, and not its size. The other quantities are unchecked.", "limits": "There is no silicon channel, gate metal or fixed charge, and the layer was put at the interface by hand. The potentials have no explicit long-range electrostatics. PET-MAD's energies favour large dipoles more than r²SCAN's do, so it probably exaggerates differences between layers. The slab's free faces can set its gap. The melt's height is fixed by an assumed volume for each oxide, which the added thickness mostly repeats.", "note": "This is one small glass. Its step scatters from glass to glass by 0.6 to 1.2 V, depending on the layer, so only the mean of many is a prediction. A state's shares are as the DFT code divides it among the atoms, and another division would give other shares.", "zero_of_the_shifts": "The blank only adds HfO₂ to HfO₂, which should shift nothing, yet its vacuum step lies 0.26 ± 0.05 V from that of the stack with no layer, for an unknown cause. So the zero of these shifts is unsure by about that much, and those from the blank were mostly more negative than the measured ones. This layer's mean shift is negative from the blank and positive from the stack with no layer, so the calculation doesn't show which way it moves a threshold.", "threshold_shift_of_all_cells_V": {"mean": -0.248, "standard_error": 0.075, "cells": 127, "mean_from_the_stack_with_no_layer": 0.017}, "r2SCAN": {"vacuum_step_hafnia_less_silica_eV": -1.331, "slab_gap_eV": 3.817, "highest_filled_state_shares": {"Si": 0.01, "O": 0.94, "Hf": 0.03, "Mg": 0.02, "B": 0.0}, "lowest_empty_state_shares": {"Si": 0.0, "O": 0.39, "Hf": 0.61, "Mg": 0.0, "B": 0.0}, "threshold_shift_V": -0.691, "largest_force_left_eV_per_angstrom": 0.506, "dopants": {"B": {"effective_coordination_number": 2.93, "oxygen_bond_angstrom": 1.366, "share_of_its_oxygens_on_Si": 0.5, "share_of_its_oxygens_on_Hf": 0.5}, "Mg": {"effective_coordination_number": 4.07, "oxygen_bond_angstrom": 2.017, "share_of_its_oxygens_on_Si": 0.39, "share_of_its_oxygens_on_Hf": 0.83}}, "Si_O_Si_bridges": 41, "oxygens_on_one_Si": 14, "O_O_bonds": 0}, "structure_from_the_learned_potentials": {"cell_angstrom": [10.5, 10.5, 28.0], "elements": "Si O Si O Si O Si Si O O O Si O Si O O O Si O O O O Si O Si O O O O Si O O O O O O Si Si Si Si Si O O O O O Si O O O O O O O O O Si O O O Si Si O O O Si O Si O O Si Si O O Hf Hf O O Hf O Hf O O O O Hf Hf O Hf O Hf O O Hf O O O O O Hf O Hf O O O O Hf O O O O Hf O O Hf O O Hf Hf O O Hf O Hf Hf O Hf O O O Hf O O O Hf O O O O O O Hf Hf O Mg O O O Mg O B O B O O Mg Mg Mg O O Mg", "tags": "01010000111111011111110110011001001011101000011110000010000101001101001012122112212112211222111221112121111122121111221112221212122122122212122211111111111111111", "positions_angstrom": [[3.743, 9.258, 7.356], [5.762, 4.505, 15.081], [0.996, 9.025, 6.514], [3.523, 1.57, 10.823], [5.669, 6.847, 7.522], [3.729, 0.395, 7.569], [1.188, 6.043, 6.195], [9.689, 3.949, 5.963], [10.161, 9.439, 12.421], [2.853, 8.799, 12.131], [7.125, 4.021, 12.418], [8.712, 1.334, 9.423], [1.355, 7.648, 10.318], [0.646, 3.656, 11.361], [6.398, 7.084, 8.947], [7.572, 8.514, 15.06], [8.703, 6.105, 13.454], [7.451, 5.616, 12.571], [0.166, 4.576, 10.093], [8.902, 0.197, 10.516], [4.359, 4.069, 10.737], [2.076, 0.693, 12.765], [3.985, 4.706, 6.316], [8.484, 8.262, 10.448], [2.035, 1.011, 11.168], [5.349, 4.508, 5.39], [6.988, 3.467, 7.224], [8.54, 2.682, 10.386], [4.188, 4.74, 13.331], [10.188, 5.199, 8.629], [9.614, 4.097, 7.59], [10.267, 3.711, 12.772], [8.946, 6.193, 8.913], [3.477, 3.138, 6.554], [2.021, 4.288, 11.965], [4.702, 2.614, 8.636], [3.532, 4.851, 11.854], [6.972, 9.641, 14.106], [4.656, 2.567, 10.241], [4.295, 1.884, 7.252], [7.42, 2.625, 11.591], [2.595, 9.152, 6.206], [4.532, 5.652, 7.566], [8.241, 4.316, 5.258], [0.747, 9.041, 8.125], [0.919, 2.156, 10.86], [2.252, 7.404, 11.665], [1.274, 7.093, 12.955], [3.432, 6.365, 11.364], [8.18, 1.117, 6.22], [0.695, 7.567, 5.847], [9.844, 1.242, 8.229], [0.072, 10.287, 6.026], [0.232, 5.026, 5.377], [1.67, 10.31, 10.174], [2.716, 5.594, 5.791], [6.854, 4.629, 6.072], [5.634, 1.477, 6.439], [7.288, 1.22, 8.63], [7.689, 1.708, 12.852], [9.772, 1.103, 6.578], [8.798, 9.449, 11.536], [5.046, 8.304, 7.019], [3.22, 8.6, 8.749], [6.037, 2.126, 10.908], [7.808, 6.952, 9.789], [6.85, 6.189, 6.582], [1.744, 8.909, 9.38], [0.929, 5.877, 7.806], [10.278, 2.436, 5.779], [10.047, 3.171, 14.444], [7.044, 1.832, 7.134], [5.057, 1.764, 14.838], [3.011, 2.979, 20.729], [5.247, 7.975, 17.23], [1.763, 6.47, 22.316], [5.866, 4.725, 22.74], [7.472, 0.48, 14.962], [3.124, 10.113, 18.563], [0.616, 4.721, 22.742], [1.763, 2.973, 22.316], [4.233, 1.265, 19.17], [8.261, 2.972, 20.73], [4.71, 7.93, 15.312], [9.671, 3.005, 17.319], [9.674, 8.221, 21.212], [7.013, 2.973, 22.316], [1.513, 9.136, 18.044], [3.013, 2.869, 18.63], [0.618, 8.221, 22.736], [4.425, 8.225, 21.211], [5.54, 9.974, 20.926], [1.688, 4.402, 18.364], [5.536, 4.568, 17.195], [4.219, 3.028, 17.117], [0.618, 1.223, 22.739], [8.26, 6.476, 20.729], [9.399, 1.202, 19.162], [8.551, 3.616, 14.781], [1.39, 9.275, 13.478], [3.059, 4.726, 22.688], [8.021, 6.476, 18.535], [0.289, 6.469, 20.926], [6.89, 8.371, 18.466], [4.136, 6.202, 17.141], [3.976, 8.093, 18.964], [8.139, 10.008, 18.654], [9.43, 8.139, 18.969], [0.291, 2.973, 20.926], [3.009, 9.972, 20.728], [9.437, 10.122, 17.083], [9.676, 4.721, 21.213], [9.478, 4.99, 19.009], [6.95, 4.618, 18.697], [6.882, 2.473, 14.605], [1.265, 6.609, 17.336], [8.31, 1.226, 22.687], [1.762, 9.971, 22.313], [0.069, 8.279, 17.104], [1.916, 1.291, 18.04], [9.24, 6.487, 16.786], [9.676, 1.224, 21.212], [5.867, 1.223, 22.741], [7.011, 6.474, 22.315], [8.034, 2.814, 18.489], [3.06, 8.223, 22.686], [2.827, 6.231, 18.597], [3.059, 1.225, 22.681], [4.601, 9.96, 17.197], [8.307, 4.724, 22.684], [4.425, 4.724, 21.212], [4.183, 4.699, 19.124], [8.31, 8.224, 22.688], [8.259, 9.975, 20.73], [0.057, 4.848, 17.232], [5.539, 2.974, 20.927], [3.01, 6.474, 20.729], [5.868, 8.226, 22.739], [6.939, 1.036, 18.367], [0.287, 9.972, 20.926], [3.118, 9.614, 14.66], [4.427, 1.223, 21.21], [7.013, 9.974, 22.317], [5.539, 6.475, 20.925], [9.39, 10.455, 15.118], [7.56, 9.494, 12.588], [6.66, 6.4, 16.903], [6.836, 2.912, 16.758], [0.112, 5.687, 13.595], [6.16, 6.14, 13.456], [5.317, 5.151, 13.977], [5.324, 9.711, 13.88], [4.352, 9.018, 14.641], [10.408, 1.656, 14.837], [0.42, 4.42, 15.167], [0.07, 1.256, 17.532], [7.754, 6.62, 15.213], [3.861, 0.758, 13.77], [7.39, 6.055, 11.048], [0.297, 8.939, 15.18], [5.386, 1.344, 16.973]]}, "structure_after_r2SCAN": {"cell_angstrom": [10.5, 10.5, 28.0], "elements": "Si O Si O Si O Si Si O O O Si O Si O O O Si O O O O Si O Si O O O O Si O O O O O O Si Si Si Si Si O O O O O Si O O O O O O O O O Si O O O Si Si O O O Si O Si O O Si Si O O Hf Hf O O Hf O Hf O O O O Hf Hf O Hf O Hf O O Hf O O O O O Hf O Hf O O O O Hf O O O O Hf O O Hf O O Hf Hf O O Hf O Hf Hf O Hf O O O Hf O O O Hf O O O O O O Hf Hf O Mg O O O Mg O B O B O O Mg Mg Mg O O Mg", "tags": "01010000111111011111110110011001001011101000011110000010000101001101001012122112212112211222111221112121111122121111221112221212122122122212122211111111111111111", "positions_angstrom": [[3.743, 9.258, 7.356], [5.892, 4.382, 14.932], [0.996, 9.025, 6.514], [3.578, 1.429, 10.778], [5.669, 6.847, 7.522], [3.729, 0.395, 7.569], [1.188, 6.043, 6.195], [9.689, 3.949, 5.963], [9.924, 9.518, 12.481], [2.823, 8.749, 12.132], [7.153, 3.812, 12.429], [8.705, 1.241, 9.41], [1.384, 7.58, 10.28], [0.64, 3.601, 11.262], [6.398, 7.084, 8.947], [6.831, 8.183, 15.084], [8.639, 6.014, 13.302], [7.401, 5.429, 12.45], [0.154, 4.594, 10.073], [8.699, 0.027, 10.444], [4.355, 3.951, 10.81], [1.922, 0.695, 12.616], [3.985, 4.706, 6.316], [8.373, 8.088, 10.613], [2.027, 0.997, 11.038], [5.349, 4.508, 5.39], [6.988, 3.467, 7.224], [8.618, 2.57, 10.384], [4.073, 4.65, 13.394], [10.188, 5.199, 8.629], [9.614, 4.097, 7.59], [10.211, 3.552, 12.612], [8.946, 6.193, 8.913], [3.477, 3.138, 6.554], [1.972, 4.245, 11.944], [4.702, 2.614, 8.636], [3.498, 4.768, 11.885], [6.624, 9.46, 14.105], [4.698, 2.483, 10.247], [4.295, 1.884, 7.252], [7.49, 2.448, 11.574], [2.595, 9.152, 6.206], [4.532, 5.652, 7.566], [8.241, 4.316, 5.258], [0.747, 9.041, 8.125], [1.01, 2.184, 10.611], [2.255, 7.338, 11.648], [1.19, 7.052, 12.854], [3.434, 6.288, 11.373], [8.18, 1.117, 6.22], [0.695, 7.567, 5.847], [9.844, 1.242, 8.229], [0.072, 10.287, 6.026], [0.232, 5.026, 5.377], [1.61, 10.246, 10.149], [2.716, 5.594, 5.791], [6.854, 4.629, 6.072], [5.634, 1.477, 6.439], [7.288, 1.22, 8.63], [7.872, 1.491, 12.779], [9.772, 1.103, 6.578], [8.594, 9.373, 11.581], [5.046, 8.304, 7.019], [3.22, 8.6, 8.749], [6.091, 2.011, 10.874], [7.768, 6.84, 9.801], [6.85, 6.189, 6.582], [1.741, 8.857, 9.364], [0.929, 5.877, 7.806], [10.278, 2.436, 5.779], [10.05, 3.031, 14.277], [7.044, 1.832, 7.134], [5.062, 1.935, 14.105], [3.123, 2.738, 20.427], [5.354, 7.752, 16.744], [1.874, 6.23, 22.013], [5.977, 4.485, 22.437], [7.288, 0.213, 14.925], [3.229, 9.864, 18.247], [0.727, 4.481, 22.44], [1.874, 2.732, 22.013], [4.353, 1.033, 18.849], [8.372, 2.732, 20.427], [4.106, 7.873, 15.183], [9.816, 2.8, 17.066], [9.786, 7.98, 20.909], [7.124, 2.733, 22.014], [1.561, 9.04, 17.674], [3.069, 2.636, 18.32], [0.73, 7.981, 22.434], [4.536, 7.984, 20.909], [5.651, 9.734, 20.624], [1.816, 4.202, 18.053], [5.61, 4.322, 17.026], [4.308, 2.751, 16.827], [0.729, 0.983, 22.436], [8.371, 6.236, 20.427], [9.558, 0.956, 18.861], [8.592, 3.548, 14.665], [1.264, 9.265, 13.345], [3.17, 4.486, 22.385], [8.087, 6.267, 18.286], [0.4, 6.229, 20.624], [6.973, 8.15, 18.165], [4.251, 5.948, 16.802], [4.038, 7.874, 18.628], [8.205, 9.762, 18.38], [9.522, 7.938, 18.704], [0.402, 2.733, 20.623], [3.12, 9.732, 20.426], [9.401, 9.901, 16.756], [9.787, 4.481, 20.91], [9.576, 4.762, 18.733], [7.079, 4.373, 18.469], [6.897, 2.333, 14.46], [1.336, 6.444, 17.136], [8.421, 0.986, 22.385], [1.873, 9.731, 22.01], [0.116, 8.09, 16.854], [2.009, 1.077, 17.753], [9.297, 6.309, 16.511], [9.787, 0.983, 20.909], [5.978, 0.983, 22.439], [7.122, 6.234, 22.012], [8.207, 2.603, 18.248], [3.171, 7.983, 22.384], [2.969, 6.033, 18.272], [3.171, 0.985, 22.378], [4.753, 9.776, 16.911], [8.418, 4.484, 22.382], [4.536, 4.484, 20.91], [4.311, 4.467, 18.818], [8.422, 7.983, 22.385], [8.371, 9.734, 20.428], [0.162, 4.664, 16.985], [5.65, 2.733, 20.625], [3.121, 6.233, 20.427], [5.979, 7.986, 22.436], [7.068, 0.85, 18.311], [0.398, 9.732, 20.623], [2.826, 9.811, 14.627], [4.539, 0.983, 20.908], [7.125, 9.733, 22.014], [5.65, 6.235, 20.622], [9.275, 10.339, 14.753], [7.372, 9.256, 12.671], [6.726, 6.126, 16.724], [6.884, 2.609, 16.575], [0.07, 5.598, 13.472], [6.066, 5.969, 13.234], [5.294, 4.997, 13.884], [5.013, 9.649, 13.842], [3.961, 9.043, 14.598], [10.369, 1.491, 14.632], [0.504, 4.246, 14.942], [0.167, 0.991, 17.187], [7.779, 6.432, 15.066], [3.717, 0.773, 13.532], [7.365, 5.739, 10.891], [0.163, 8.707, 14.93], [5.521, 1.111, 17.126]]}, "run_times": ["melt and quench of 2 cells with the learned potential PET-MAD, 64 runs (161 atoms): 2,740 to 5,607 s each on 4 vCPUs (AMD EPYC, Intel Xeon).", "r²SCAN relaxation, 128 runs (161 atoms): 110 to 922 s each on 16 vCPUs (AMD EPYC, Intel Xeon).", "HSE06 single point, 4 runs (161 atoms): 529 to 701 s each on 16 vCPUs (AMD EPYC, Intel Xeon)."]}